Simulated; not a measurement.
{"formula": "HoPdTl", "space_group": "P-62m", "property": "orbital make-up of the electronic states", "method": {"name": "r²SCAN, with Löwdin's projections of the states", "program": "our DFT code", "known_error": "In our tests on 61 crystals, our DFT code and VASP agreed within 0.05 eV on a centre and 1 point on a share nine times in ten, but another choice of orbitals often changes a share by 10 to 60% of itself, and typically moves a centre by 0.1 eV, or by 0.3 for an early metal's d and 0.7 for a metal's p."}, "notes": ["Our DFT code projects the states on free atoms' orbitals, made orthogonal by Löwdin's method, and our own script averages over energy, so counts and shares are approximate.", "A shell's centre is the mean energy of the middle 80% of its filled states, over all its element's atoms, and its marks are the means around their 10% and 90% points. Its count includes its share of the bonds, so a formally empty shell has one too.", "Energies are from the Fermi level, and states are counted down to −12 eV, or −17 for Ho 5d, Tl 6s and Tl 6p. A shell may have gaps between its marks, so its centre is a mean and needn't be a level. Weight in a distant band can pull a mark far out, and the centre too.", "Densities of states are of both spins, and are converged to about 5%, except beside narrow peaks and in dips. Those at the Fermi level are averaged over about 0.1 eV, so beside a steep edge they take in its tail.", "The rest of the states lies in shells that aren't named, such as most elements' outer s, or in no orbital, as between the atoms. Most metals' empty p shells aren't projected on, so their neighbours' counts and shares take in part of that weight.", "The d shell of Ho is wide enough to take in part of the neighbours' states, so its weight in the filled states and at the Fermi level can be too high.", "These states are calculated without spin–orbit coupling, which would split Tl 6p.", "The remaining notes are on the crystal's structure and ground state.", "Ho is calculated as trivalent, with its 4f electrons held in the core, so their moment and levels are left out. Its PAW file is pslibrary's, regenerated with an added f projector that was set by agreement with VASP.", "The ground state's values with spin–orbit coupling are our DFT code's without it, plus the changes that VASP finds in r²SCAN, since our DFT code can't add it with our PAW files that hold 4f electrons in the core."], "caution": "The crystal's structure or ground state is in some doubt; see the notes after the results.", "values": {"filled_shells": {"Ho 5d": {"electrons_per_atom": 2.0, "centre_eV": -2.41, "lower_mark_eV": -6.6, "upper_mark_eV": -0.2}, "Pd 4d": {"electrons_per_atom": 9.3, "centre_eV": -3.25, "lower_mark_eV": -4.0, "upper_mark_eV": -2.3}, "Tl 6s": {"electrons_per_atom": 1.3, "centre_eV": -7.06, "lower_mark_eV": -8.6, "upper_mark_eV": -2.6}, "Tl 6p": {"electrons_per_atom": 2.2, "centre_eV": -2.33, "lower_mark_eV": -5.4, "upper_mark_eV": -0.3}}, "states_at_the_fermi_level_per_eV_per_atom": 0.75, "mean_states_per_eV_per_atom_in_ranges_from_the_fermi_level": {"−1.5 to 0 eV": 0.51, "−0.3 to 0 eV": 0.67, "0 to 0.3 eV": 0.51, "0 to 1.5 eV": 0.42}, "shares_at_the_fermi_level_percent": {"Ho 5d": 45, "Tl 6p": 36, "Pd 4d": 8, "Tl 6s": 1, "the rest": 9}, "states_at_the_fermi_level_per_eV_per_atom_of_its_element": {"Ho 5d": 1.01, "Pd 4d": 0.19, "Tl 6s": 0.029, "Tl 6p": 0.8}}, "structure": {"cell": {"a": 7.804, "c": 3.706}, "sites": [["Ho", "3f", 0.4017, 0, 0], ["Pd", "1a", 0, 0, 0], ["Pd", "2d", "1/3", "2/3", 0.5], ["Tl", "3g", 0.7302, 0, 0.5]], "relaxed_in": "r²SCAN", "starting_structure": "a measured one from the Crystallography Open Database"}, "ground_state": {"method": "r²SCAN", "program": "our DFT code", "energy_above_hull_meV_per_atom": 0, "magnetic_order_without_4f_moments": "none"}, "notes_on_the_results": {"notes": ["Within 1.5 eV of the Fermi level the density of states, per eV and atom and averaged over about 0.1 eV, is highest (0.80) at −0.05 eV. It stays above half of that from −0.88 to +0.53 eV. Within 1.5 eV of the Fermi level it is lowest (0.23) at +0.85 eV.", "The remaining notes are on the crystal's structure and ground state.", "Learned potentials relaxed some other structures of this formula and put them higher, and DFT didn't calculate them, so one may still be lower."]}, "run_times": {"this_property": ["Our DFT code, r²SCAN single point with density of states (9 atoms, 360 k-points, 1,800-point k-mesh for the density of states): 46 s on 16 vCPUs (AMD EPYC)."]}}